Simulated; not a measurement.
{"formula": "SrCo(CO3)2", "space_group": "P-1", "property": "electric field gradients and quadrupole couplings", "method": {"name": "r²SCAN+U (U = 2.3 eV on Co)", "program": "dft", "known_error": "In our tests on 74 crystals, none a known magnet or with a U, 83 quadrupole couplings lay typically 10% from the measured ones, but small ones can be far off, and in four salts with nearly degenerate d orbitals Fe's Mössbauer splittings were mostly 1.6 to 3 times too large."}, "notes": ["The gradients are for atoms at rest. Vzz is the tensor's principal value of largest size. A coupling is the size of eQVzz/h, for the isotope's tabulated quadrupole moment Q (Stone, IAEA, INDC(NDS)-0833, 2021). A site's number counts its element's sites in the structure's order.", "The gradients are those of the magnetic state, whose order, uneven filling of the orbitals or slight distortion can give a site a gradient or an asymmetry that the structure's symmetry forbids. Where it makes a site's atoms differ, the largest is given. An NQR line leaves out the hyperfine field of that order, which would split it.", "The remaining notes are on the crystal's structure and ground state.", "The crystal's structure is within 0.1 Å of space group R-3.", "In our tests on oxides, the gap in r²SCAN with a U missed measured ones by 0.5 eV on average, and was about as often too wide as too narrow.", "r²SCAN+U can choose the wrong magnetic order, or give one to a crystal that really has none.", "With a U, an order of the d orbitals can distort a crystal far more than it really does."], "caution": "Some of these results are doubtful; see the notes after them.", "structure": {"cell": {"a": 4.904, "b": 4.908, "c": 6.219, "alpha": 90.47, "beta": 112.91, "gamma": 119.58}, "sites": [["Sr", "1a", 0, 0, 0], ["Co", "1g", 0, 0.5, 0.5], ["C", "2i", 0.4783, 0.2378, 0.7183], ["O", "2i", 0.2352, 0.5293, 0.2756], ["O", "2i", 0.2485, 0.2903, 0.7236], ["O", "2i", 0.4325, 0.9569, 0.7242]], "relaxed_in": "r²SCAN+U (U = 2.3 eV on Co)", "starting_structure": "a guess, made by putting other elements into a known structure and scaling its cell"}, "values": {"sites": {"Sr": {"Vzz_1e21_V_per_m2": -3.72, "asymmetry": 0.1, "isotope": "87Sr", "quadrupole_coupling_size_MHz": 27.4, "highest_NQR_line_MHz": 4.56}, "Co": {"Vzz_1e21_V_per_m2": 9.54, "asymmetry": 0.07, "Vzz_axis": "at 51° to its shortest bond (to O)", "isotope": "59Co", "quadrupole_coupling_size_MHz": 96.9, "highest_NQR_line_MHz": 20.8}, "C": {"Vzz_1e21_V_per_m2": 2.99, "asymmetry": 0.01}, "O1": {"Vzz_1e21_V_per_m2": 12.4, "asymmetry": 0.95, "isotope": "17O", "quadrupole_coupling_size_MHz": 7.67, "highest_NQR_line_MHz": 2.05}, "O2": {"Vzz_1e21_V_per_m2": 12.3, "asymmetry": 0.99, "isotope": "17O", "quadrupole_coupling_size_MHz": 7.64, "highest_NQR_line_MHz": 2.03}, "O3": {"Vzz_1e21_V_per_m2": 12.4, "asymmetry": 0.96, "isotope": "17O", "quadrupole_coupling_size_MHz": 7.66, "highest_NQR_line_MHz": 2.04}}}, "ground_state": {"method": "r²SCAN+U", "program": "dft", "energy_above_hull_meV_per_atom": 26, "magnetic_order": "antiferromagnetic"}, "notes_on_the_results": {"notes": ["By Löwdin's projections, Co's d orbitals hold 7.20 electrons, and dxy + dx²−y² − (dxz + dyz)/2 − dz² is +0.36, with z along the axis of Vzz. These counts move charge from anions to cations, so they compare only between sites with like neighbours, and to about 0.03 electron. A positive imbalance makes Vzz more positive, but uneven p orbitals, which aren't counted, often outweigh it.", "Where the asymmetry is near 1, Vzz's sign and axis say little.", "The remaining notes are on the crystal's structure and ground state.", "The crystal's relaxation began in space group R-3 with 10 atoms in the primitive cell, and didn't keep that symmetry.", "The electrons with a U may settle in several states, and this is the lowest that a search found in this cell."]}, "run_times": {"this_property": ["r²SCAN+U single point with electric field gradients (20 atoms, 180 k-points, spin-polarised): 30 s on 16 vCPUs (AMD EPYC).", "r²SCAN+U single point (20 atoms, 180 k-points, spin-polarised): 33 s on 16 vCPUs (AMD EPYC).", "Together these used 17 vCPU-minutes."]}}